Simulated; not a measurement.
{"material": "amorphous SiO₂/largely crystalline HfO₂ with an oxide layer of 50% Bi and 50% Sn, at 3.6×10¹⁴ cations/cm²", "family": "thinner and thicker dipole layers between amorphous silica and largely crystalline hafnia", "design": {"dopant": "Bi", "codopant": "Sn", "share": 50, "cations": 4}, "added_cations_1e14_per_cm2": {"Bi": 1.81, "Sn": 1.81}, "method": "Learned potentials made this structure. NEP89 quenched the two films, and PET-MAD relaxed them, and then, with every mass set to 25 u, melted the middle of the stack at 5000 K, held it at 3200 K for 4.5 ps, cooled it to 1400 K in 9 ps and then to 100 K, and relaxed it. r²SCAN at 500 eV (PAW, Γ point, dipole correction) then relaxed it for up to 12 steps, towards 0.12 eV/Å. Atoms tagged 0 stayed where the potentials put them, and those tagged 2 moved as one body. The undoped stacks' and crystalline oxides' values were calculated beforehand in the DFT code, with the same PAW files. A threshold shift is the vacuum step of a blank, which is the same stack with a layer of HfO₂, less this stack's. The blank's layer has as many cations as this one. What HSE06 adds to the blank is taken from a blank with eight. No cell was tested for whether bonds still join the silica to the hafnia.", "check_against_measurements": "At this dose the method failed its check. With La, Al and Y, mean shifts from the blank were 0.165 V off, where predicting no shift gives 0.166, though the three came out in the measured order. From the stack with no layer, which wasn't the check's zero, they were 0.05 V off. The measured values were interpolated or scaled from other doses, and the other elements and quantities are unchecked at this one. No measured shift was compared for Bi. No measured shift was compared for Sn.", "limits": "There is no silicon channel, gate metal or fixed charge, and the layer was put at the interface by hand. The potentials have no explicit long-range electrostatics. PET-MAD's energies favour large dipoles more than r²SCAN's do, so it probably exaggerates differences between layers. The slab's free faces can set its gap. The melt's height is fixed by an assumed volume for each oxide, which the added thickness mostly repeats.", "note": "This is one small glass. Its step scatters from glass to glass by 0.6 to 1.2 V, depending on the layer, so only the mean of many is a prediction. A state's shares are as the DFT code divides it among the atoms, and another division would give other shares.", "zero_of_the_shifts": "The blank only adds HfO₂ to HfO₂, which should shift nothing, yet its vacuum step lies 0.21 ± 0.05 V from that of the stack with no layer, for an unknown cause. So the zero of these shifts is unsure by about that much, and those from the blank were mostly more negative than the measured ones. This layer's mean shift is negative from the blank and positive from the stack with no layer, so the calculation doesn't show which way it moves a threshold.", "threshold_shift_of_all_cells_V": {"mean": -0.192, "standard_error": 0.061, "cells": 123, "mean_from_the_stack_with_no_layer": 0.01}, "r2SCAN": {"vacuum_step_hafnia_less_silica_eV": -1.065, "slab_gap_eV": 3.908, "highest_filled_state_shares": {"Si": 0.0, "O": 0.87, "Hf": 0.03, "Sn": 0.01, "Bi": 0.09}, "lowest_empty_state_shares": {"Si": 0.03, "O": 0.54, "Hf": 0.06, "Sn": 0.36, "Bi": 0.02}, "threshold_shift_V": -0.894, "largest_force_left_eV_per_angstrom": 0.084, "dopants": {"Bi": {"effective_coordination_number": 3.84, "oxygen_bond_angstrom": 2.195, "share_of_its_oxygens_on_Si": 0.38, "share_of_its_oxygens_on_Hf": 0.62}, "Sn": {"effective_coordination_number": 4.87, "oxygen_bond_angstrom": 2.003, "share_of_its_oxygens_on_Si": 0.4, "share_of_its_oxygens_on_Hf": 0.8}}, "Si_O_Si_bridges": 42, "oxygens_on_one_Si": 12, "O_O_bonds": 0}, "structure_from_the_learned_potentials": {"cell_angstrom": [10.5, 10.5, 28.0], "elements": "Si Si Si O Si O Si O O O O Si Si Si Si O O Si O Si Si O O Si O Si O O Si O O Si O Si O Si Si O Si Si Si O O O O O O O O Si O O O O Si O O O O O O O O O O O O O O O O O O Hf Hf O O O O O O O O O Hf O O O O O O O O Hf O O O Hf O Hf O O Hf O Hf Hf Hf O O O Hf O O Hf Hf O O Hf O O Hf Hf O O O Hf Hf O O Hf Hf O Hf O O O O Hf Hf O O Hf O O O O O Sn O Sn O O Bi O Bi", "tags": "10111100011101110101110110100110100001000111000001010100100100000101011121111211211122212221211122121122112222222211222211212111121121211212122111111111111", "positions_angstrom": [[6.078, 6.939, 12.825], [4.583, 10.281, 6.19], [4.499, 6.336, 10.5], [5.785, 6.679, 14.373], [0.572, 10.045, 11.167], [8.178, 4.282, 10.165], [7.96, 3.932, 8.575], [3.571, 0.845, 5.432], [2.392, 4.998, 7.694], [5.195, 1.914, 14.711], [5.748, 6.994, 9.679], [8.437, 5.518, 11.196], [2.43, 1.911, 5.948], [3.298, 0.056, 11.612], [4.392, 3.23, 10.395], [3.411, 0.548, 10.038], [4.439, 0.126, 7.792], [1.778, 2.279, 11.612], [9.932, 1.533, 7.448], [0.764, 10.008, 16.145], [10.443, 4.284, 13.346], [0.27, 8.621, 15.52], [4.771, 2.489, 8.97], [6.002, 9.901, 13.171], [4.788, 4.766, 10.353], [3.667, 1.329, 8.594], [3.091, 6.625, 9.807], [2.744, 3.464, 5.52], [8.448, 7.494, 6.746], [9.539, 4.981, 12.219], [0.848, 1.166, 10.855], [3.612, 7.319, 6.477], [0.968, 3.245, 12.616], [7.721, 10.218, 6.008], [0.664, 5.128, 5.828], [2.115, 6.365, 8.525], [6.062, 6.389, 8.215], [9.507, 3.422, 14.388], [2.249, 4.91, 6.069], [8.604, 1.15, 8.302], [9.87, 1.815, 5.844], [2.751, 3.148, 10.618], [0.164, 8.976, 9.947], [8.977, 6.897, 10.48], [9.361, 3.34, 5.507], [0.924, 1.578, 5.379], [7.606, 2.42, 8.117], [9.434, 7.773, 8.024], [8.337, 8.736, 5.706], [10.088, 7.53, 9.457], [4.711, 6.505, 7.355], [5.312, 2.566, 11.558], [7.852, 10.403, 7.621], [9.8, 9.938, 12.148], [9.651, 4.77, 6.25], [9.295, 4.494, 7.823], [0.681, 6.377, 9.233], [6.132, 10.405, 5.663], [3.072, 6.178, 5.42], [4.304, 8.435, 19.075], [4.128, 8.732, 5.89], [7.008, 7.414, 7.44], [8.808, 6.131, 5.916], [6.715, 4.896, 8.205], [2.352, 7.602, 7.486], [2.039, 9.522, 11.669], [8.712, 0.802, 5.265], [2.031, 4.619, 18.665], [2.51, 1.845, 7.576], [8.84, 0.924, 9.855], [7.111, 5.934, 12.046], [6.658, 8.449, 12.688], [8.56, 1.606, 22.662], [3.118, 6.497, 18.578], [8.658, 10.413, 18.482], [4.588, 9.951, 12.33], [1.024, 2.896, 16.412], [8.53, 3.356, 20.708], [4.526, 5.07, 19.096], [9.66, 4.916, 19.066], [0.876, 8.592, 22.735], [3.63, 4.273, 16.483], [9.258, 6.13, 16.446], [10.006, 0.214, 16.996], [4.685, 5.094, 21.192], [8.564, 8.598, 22.671], [8.528, 10.345, 20.716], [7.156, 7.021, 18.294], [5.805, 3.347, 20.895], [3.315, 1.598, 22.674], [8.533, 6.856, 20.706], [4.643, 1.669, 19.193], [0.56, 6.85, 20.906], [3.673, 3.318, 18.433], [4.064, 4.329, 13.771], [0.845, 0.636, 14.943], [3.316, 8.589, 22.662], [7.274, 6.847, 22.288], [7.19, 1.419, 18.242], [9.94, 5.102, 21.193], [7.032, 0.462, 12.502], [4.647, 6.833, 12.021], [7.269, 3.352, 22.288], [3.281, 6.827, 20.714], [5.738, 8.25, 17.638], [4.159, 5.806, 15.195], [9.94, 8.597, 21.205], [3.275, 10.351, 20.717], [3.276, 3.338, 20.708], [3.314, 5.085, 22.668], [9.941, 1.599, 21.2], [0.874, 1.6, 22.73], [0.871, 5.1, 22.726], [7.272, 10.349, 22.296], [0.829, 6.778, 15.721], [9.621, 8.631, 19.016], [0.553, 3.349, 20.909], [2.025, 10.345, 22.305], [6.125, 8.595, 22.72], [0.554, 10.347, 20.922], [6.145, 0.802, 16.171], [8.155, 4.498, 15.836], [6.12, 5.098, 22.717], [9.68, 1.792, 19.119], [8.561, 5.106, 22.659], [9.035, 6.786, 18.433], [7.936, 3.152, 18.686], [6.941, 4.255, 17.366], [4.89, 10.035, 17.233], [2.024, 6.841, 22.299], [3.376, 0.225, 18.383], [2.627, 6.894, 14.953], [4.684, 1.599, 21.198], [1.396, 6.891, 17.632], [6.122, 1.604, 22.721], [2.06, 1.918, 18.725], [2.022, 9.933, 17.139], [4.692, 8.593, 21.195], [0.604, 3.25, 18.341], [5.8, 10.348, 20.911], [9.246, 3.251, 17.11], [2.025, 3.345, 22.297], [5.806, 6.844, 20.897], [4.44, 6.856, 17.002], [7.36, 9.535, 17.285], [0.583, 5.402, 14.261], [3.931, 1.755, 16.929], [5.664, 3.229, 13.36], [2.838, 1.38, 12.486], [9.858, 1.836, 15.603], [6.982, 4.282, 14.295], [7.891, 1.556, 15.543], [2.947, 2.564, 15.204], [5.918, 9.884, 14.762], [8.039, 9.85, 11.006]]}, "structure_after_r2SCAN": {"cell_angstrom": [10.5, 10.5, 28.0], "elements": "Si Si Si O Si O Si O O O O Si Si Si Si O O Si O Si Si O O Si O Si O O Si O O Si O Si O Si Si O Si Si Si O O O O O O O O Si O O O O Si O O O O O O O O O O O O O O O O O O Hf Hf O O O O O O O O O Hf O O O O O O O O Hf O O O Hf O Hf O O Hf O Hf Hf Hf O O O Hf O O Hf Hf O O Hf O O Hf Hf O O O Hf Hf O O Hf Hf O Hf O O O O Hf Hf O O Hf O O O O O Sn O Sn O O Bi O Bi", "tags": "10111100011101110101110110100110100001000111000001010100100100000101011121111211211122212221211122121122112222222211222211212111121121211212122111111111111", "positions_angstrom": [[6.061, 6.785, 12.844], [4.583, 10.281, 6.19], [4.493, 6.279, 10.51], [5.736, 6.465, 14.38], [0.553, 9.965, 11.144], [8.19, 4.214, 10.167], [7.96, 3.932, 8.575], [3.571, 0.845, 5.432], [2.392, 4.998, 7.694], [5.146, 1.646, 14.698], [5.734, 6.96, 9.69], [8.438, 5.423, 11.224], [2.43, 1.911, 5.948], [3.285, -0.07, 11.539], [4.396, 3.18, 10.403], [3.406, 0.483, 9.995], [4.439, 0.126, 7.792], [1.783, 2.152, 11.533], [9.932, 1.533, 7.448], [0.66, 9.611, 15.987], [10.345, 3.97, 13.316], [0.144, 8.222, 15.382], [4.771, 2.489, 8.97], [5.932, 9.704, 13.137], [4.785, 4.713, 10.376], [3.667, 1.329, 8.594], [3.091, 6.592, 9.809], [2.744, 3.464, 5.52], [8.448, 7.494, 6.746], [9.523, 4.864, 12.265], [0.859, 1.054, 10.758], [3.612, 7.319, 6.477], [0.918, 3.057, 12.527], [7.721, 10.218, 6.008], [0.664, 5.128, 5.828], [2.115, 6.365, 8.525], [6.062, 6.389, 8.215], [9.369, 2.999, 14.217], [2.249, 4.91, 6.069], [8.604, 1.15, 8.302], [9.87, 1.815, 5.844], [2.754, 3.069, 10.596], [0.102, 8.911, 9.951], [8.976, 6.799, 10.494], [9.361, 3.34, 5.507], [0.924, 1.578, 5.379], [7.606, 2.42, 8.117], [9.434, 7.773, 8.024], [8.337, 8.736, 5.706], [10.055, 7.462, 9.459], [4.711, 6.505, 7.355], [5.338, 2.424, 11.477], [7.852, 10.403, 7.621], [9.786, 9.922, 12.141], [9.651, 4.77, 6.25], [9.295, 4.494, 7.823], [0.676, 6.345, 9.218], [6.132, 10.405, 5.663], [3.072, 6.178, 5.42], [4.199, 7.946, 18.954], [4.128, 8.732, 5.89], [7.008, 7.414, 7.44], [8.808, 6.131, 5.916], [6.715, 4.896, 8.205], [2.352, 7.602, 7.486], [2.015, 9.413, 11.616], [8.712, 0.802, 5.265], [1.902, 4.155, 18.522], [2.51, 1.845, 7.576], [8.805, 0.905, 9.86], [7.103, 5.805, 12.057], [6.65, 8.289, 12.662], [8.414, 1.121, 22.556], [3.056, 6.044, 18.476], [8.562, 9.964, 18.35], [4.565, 9.784, 12.23], [0.92, 2.427, 16.295], [8.384, 2.872, 20.602], [4.418, 4.581, 18.989], [9.507, 4.433, 18.96], [0.73, 8.107, 22.63], [3.534, 3.902, 16.354], [9.172, 5.782, 16.407], [9.913, -0.206, 16.87], [4.539, 4.609, 21.086], [8.418, 8.114, 22.566], [8.382, 9.86, 20.61], [7.009, 6.65, 18.228], [5.659, 2.863, 20.79], [3.169, 1.114, 22.568], [8.387, 6.371, 20.6], [4.504, 1.206, 19.086], [0.414, 6.366, 20.8], [3.538, 2.86, 18.32], [4.055, 4.009, 13.642], [0.72, 0.227, 14.779], [3.17, 8.104, 22.556], [7.128, 6.362, 22.182], [7.083, 1.008, 18.096], [9.794, 4.618, 21.087], [6.946, 0.338, 12.551], [4.625, 6.729, 12.043], [7.123, 2.867, 22.182], [3.135, 6.343, 20.608], [5.619, 7.84, 17.477], [4.088, 5.462, 15.06], [9.794, 8.112, 21.099], [3.129, 9.866, 20.611], [3.13, 2.854, 20.602], [3.168, 4.6, 22.562], [9.795, 1.115, 21.094], [0.728, 1.115, 22.624], [0.725, 4.615, 22.62], [7.126, 9.864, 22.19], [0.772, 6.422, 15.684], [9.499, 8.18, 18.906], [0.407, 2.865, 20.804], [1.879, 9.861, 22.2], [5.979, 8.11, 22.614], [0.408, 9.862, 20.816], [6.048, 0.453, 16.144], [8.135, 4.152, 15.762], [5.973, 4.614, 22.611], [9.549, 1.336, 19.006], [8.415, 4.622, 22.553], [8.869, 6.344, 18.384], [7.845, 2.73, 18.574], [6.908, 3.904, 17.274], [4.806, 9.65, 17.192], [1.878, 6.357, 22.193], [3.236, -0.223, 18.279], [2.539, 6.528, 14.825], [4.538, 1.114, 21.092], [1.352, 6.506, 17.565], [5.976, 1.12, 22.615], [1.93, 1.446, 18.606], [1.937, 9.517, 16.955], [4.546, 8.108, 21.089], [0.487, 2.781, 18.22], [5.654, 9.864, 20.806], [9.145, 2.81, 16.974], [1.878, 2.861, 22.191], [5.66, 6.359, 20.791], [4.346, 6.418, 16.892], [7.266, 9.126, 17.148], [0.488, 4.915, 14.402], [3.817, 1.345, 16.814], [5.674, 2.9, 13.323], [2.834, 1.25, 12.418], [9.746, 1.421, 15.452], [6.929, 4.04, 14.237], [7.798, 1.106, 15.405], [2.873, 2.221, 15.101], [5.74, 9.583, 14.707], [8.023, 9.826, 11.013]]}, "run_times": ["melt and quench of 2 cells with the learned potential PET-MAD, 64 runs (155 atoms): 1,879 to 5,284 s each on 4 vCPUs (AMD EPYC, Intel Xeon).", "r²SCAN relaxation, 128 runs (155 atoms): 81 to 1,087 s each on 16 vCPUs (AMD EPYC, Intel Xeon).", "HSE06 single point, 4 runs (155 atoms): 502 to 830 s each on 16 vCPUs (AMD EPYC, Intel Xeon)."]}